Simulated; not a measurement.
{"subject": "Diffusion of one Mg adatom on Mo(110), with half a layer of O in threefold hollows (2×1)", "series": ["Adatoms on Mo(110), with half a layer of O in threefold hollows (2×1), in which the adatom changes"], "substrate": "The cell has Mo₆₄O₈ and one adatom, in 10.89 × 10.89 Å at 109°, and is 23.3 Å high. The slab was cut from the bulk crystal, with 4 atomic layers. The lowest 2 are held at the bulk's places. Its lattice constants are r²SCAN+rVV10's. The pattern of O is borrowed from W(110). The clean slab was relaxed in each semilocal method, also from one random shake, which found nothing lower by over 0.02 eV.", "method": {"r²SCAN+rVV10": "Plane-wave PAW in the DFT code, with a cutoff of 570 eV (the middle of a smooth one), 3 × 3 k-points centred on Γ, Gaussian smearing of 0.15 eV extrapolated to zero, and a dipole correction. Spin is collinear, with a free moment. Each site and saddle is converged to 0.03 eV/Å on DFT's own forces, and each saddle's DFT curvature along its path is negative or nearly zero, unless a doubt says otherwise. Forces had an SCF tolerance of 1e-6 eV an atom, which is looser than the default. Each energy had the default, and the program's search for lower electronic states.", "rev-vdW-DF2": "Converged in the same way in the same cell, with a cutoff of 510 eV. Its points began at r²SCAN+rVV10's, and it had no search of its own for other sites or paths.", "RPBE": "Converged in the same way in the same cell, with a cutoff of 510 eV. Its points began at r²SCAN+rVV10's, and it had no search of its own for other sites or paths.", "search": "The learned potential PET-MAD-S v1.6.0, corrected to this case's 25 r²SCAN+rVV10 points, proposed the structures. From 18 unlike places it found 3 sites and traced 9 paths between sites. Exchange with the surface's atoms isn't covered. Every energy here is DFT's, but which sites a saddle joins, and the stability of each point in other directions, rest on that corrected potential.", "left_out": "The energies have no zero-point or thermal part, and no spin–orbit coupling. The cell is neutral, and the surface has no defects but those named."}, "known_errors": ["Against 87 measured barriers on flat faces, mostly of metals, r²SCAN+rVV10's median error is 26% (0.08 eV), more often too high than too low, which misses our mark of 20%. Between cases that share an adatom or a substrate and differ by over 0.1 eV, it has the right order in 169 of 186 pairs, with a mean error of 47% of the mean difference. The measurements have errors too, and those of different laboratories sometimes differ severalfold. Only 9 of them aren't on metals (Ge(001), Si(001), TiO2(110), graphene), and there the median error is 31% (0.09 eV), or 26% in PBEsol.", "Against 26 measured adsorption energies of metal atoms, nearly all on metals, r²SCAN+rVV10's median error is 26% (0.53 eV; always guessing the measured median gives 15%), and it binds too strongly in 21. That misses our mark of 10%.", "A harder search from other starts, begun on another potential, was made for 19 random cases of this sort (4 slower ones, on the less symmetric faces above all, had not ended, and may do worse). It changed 1 of 18 barriers by over 0.03 eV (+0.12 eV), and 3 more had a value in only one of the searches. Rearranged structures are only met by chance, and it met one over 0.1 eV below the usual search's lowest in 4 of those cases. In one its lowest site was 0.1 eV (3%) lower.", "Thicker or wider slabs of this sort weren't tried with an adatom."], "meanings": "An adsorption energy is from the clean slab and the free atom, and is negative where the atom binds. A barrier for hopping is the highest saddle on the lowest route that was found from the adatom's lowest site to a copy of it, less that site's energy. A structure counts as rearranged, and not as a site, if an atom of the slab has left its place, or if the adatom lies over 2 Å below where it would touch the slab from above (by covalent radii).", "energies_eV": {"barrier for hopping, in the easiest direction": {"r²SCAN+rVV10": 0.582, "rev-vdW-DF2": 0.489, "RPBE": 0.454}, "barrier for hopping, in any other direction": {"r²SCAN+rVV10": 0.723, "rev-vdW-DF2": 0.525, "RPBE": 0.474}, "adsorption energy": {"r²SCAN+rVV10": -2.202, "rev-vdW-DF2": -1.846, "RPBE": -1.406}}, "agreement_between_methods": ["The barrier for hopping spans 0.128 eV among these 3 methods, or 25% of their mean size.", "The adsorption energy spans 0.796 eV among these 3 methods, or 44% of their mean size.", "They agree on the sign of each energy that more than one of them gives."], "rates_per_second": {"about": "At 25, 100, 250 and 400 °C, for crossing one copy of that saddle from the site that its barrier counts from, by transition-state theory with no tunnelling or recrossing. Every method takes r²SCAN+rVV10's prefactors, which treat the adatom alone, on a held slab, as a quantum harmonic oscillator. The prefactors haven't been checked against measurements, and an error of 0.1 eV in a barrier changes a rate 49-fold at 25 °C and 5.6-fold at 400 °C.", "hopping, in the easiest direction": {"prefactor": "1.4e13, 1.4e13, 1.3e13, 1.3e13 (from vibrations of 5.5, 8.7 and 9.9 THz at the site, and 4.1 and 9.0 THz across the saddle)", "r²SCAN+rVV10": "2.0e3, 1.9e5, 3.2e7, 5.7e8", "rev-vdW-DF2": "7.6e4, 3.4e6, 2.5e8, 2.8e9", "RPBE": "3.0e5, 1.0e7, 5.5e8, 5.2e9", "fastest_over_slowest": "1.5e2, 54, 17, 9.1"}, "hopping, in any other direction": {"prefactor": "3.1e13, 2.9e13, 2.8e13, 2.7e13 (from vibrations of 5.5, 8.7 and 9.9 THz at the site, and 3.0 and 6.0 THz across the saddle)", "r²SCAN+rVV10": "1.9e1, 5.0e3, 3.0e6, 1.0e8", "rev-vdW-DF2": "4.1e4, 2.4e6, 2.4e8, 3.2e9", "RPBE": "3.0e5, 1.2e7, 7.5e8, 7.7e9", "fastest_over_slowest": "1.6e4, 2.3e3, 2.5e2, 73"}}, "routes_in_r²SCAN+rVV10": {"barrier for hopping, in the easiest direction": "On the corrected potential the route has 1 move, of 2.7 Å, and advances by (-0.9, 2.6) Å.", "barrier for hopping, in any other direction": "On the corrected potential the route has 3 moves, of 2.4, 1.7 and 1.8 Å, and advances by (-4.5, -2.6) Å."}, "sites_and_saddles_in_r²SCAN+rVV10": {"lowest site": {"nearest_neighbours_A": "1 O at 1.95, 1 O at 1.97, 1 Mo at 2.76, 1 Mo at 2.90, 1 Mo at 3.03", "height_over_the_clean_slab's_outermost_atom_A": 1.15, "most_displaced_atom_of_the_slab": "O, by 0.20 Å", "adatom's_Bader_charge_e": 1.46, "adatom's_Hirshfeld_moment_muB": 0.0, "change_in_the_work_function_eV": -1.16, "atoms_around_the_adatom_A": "Mg 0.00 0.00 0.00; O 1.41 -0.91 -0.99; O 0.51 1.63 -0.99; Mo -1.05 0.89 -2.39; Mo -0.11 -1.72 -2.33; Mo 1.85 0.74 -2.28; Mo -2.70 -1.84 -2.25; Mo 2.76 -1.83 -2.24; Mo 0.91 3.27 -2.26"}, "saddle of the hop in the easiest direction": {"energy_over_the_lowest_site_eV": 0.582, "nearest_neighbours_A": "1 O at 1.97, 1 Mo at 2.71", "height_over_the_clean_slab's_outermost_atom_A": 1.43, "most_displaced_atom_of_the_slab": "O, by 0.19 Å", "adatom's_Bader_charge_e": 1.08, "adatom's_Hirshfeld_moment_muB": 0.41, "cell's_moment_muB": 0.34, "change_in_the_work_function_eV": -0.88, "adatom's_rough_share_of_the_motion_along_the_path": 0.98, "atoms_around_the_adatom_A": "Mg 0.00 0.00 0.00; O 1.33 0.66 -1.29; Mo -0.23 -0.14 -2.69; O 2.14 -1.90 -1.39; O 0.32 3.23 -1.40; Mo 2.66 -0.27 -2.53; Mo -1.10 2.40 -2.60; Mo -2.79 -0.27 -2.53; Mo 0.72 -2.72 -2.58; Mo 1.74 2.28 -2.55; O -3.33 -1.91 -1.43"}, "saddle of the hop in another direction": {"energy_over_the_lowest_site_eV": 0.723, "nearest_neighbours_A": "1 Mo at 2.77, 1 O at 2.83, 1 Mo at 2.91, 1 O at 2.93, 1 Mo at 3.07", "height_over_the_clean_slab's_outermost_atom_A": 1.19, "most_displaced_atom_of_the_slab": "O, by 0.07 Å", "adatom's_Bader_charge_e": 1.12, "adatom's_Hirshfeld_moment_muB": 0.19, "cell's_moment_muB": 0.15, "change_in_the_work_function_eV": -0.88, "adatom's_rough_share_of_the_motion_along_the_path": 0.93, "atoms_around_the_adatom_A": "Mg 0.00 0.00 0.00; Mo 0.19 1.35 -2.41; O 2.56 -0.45 -1.13; Mo 1.12 -1.30 -2.35; O 1.68 2.11 -1.15; Mo -1.47 -1.40 -2.30; O -2.90 -0.46 -1.16; Mo -2.37 1.18 -2.29; O -2.03 -3.05 -1.18; Mo 3.05 1.17 -2.31"}}, "clean_surface": {"work_function_eV": {"r²SCAN+rVV10": 5.16, "rev-vdW-DF2": 5.37, "RPBE": 5.03}, "top_layer's_d_band_centre_from_the_Fermi_level_eV": {"r²SCAN+rVV10": {"Mo": -0.33}}}, "free_atom": {"moment_muB": {"r²SCAN+rVV10": 0.0, "rev-vdW-DF2": 0.0, "RPBE": 0.0}}, "run_times": ["r²SCAN+rVV10 relaxation of a clean slab (72 atoms): 1,120 s on 16 vCPUs (AMD EPYC).", "search for sites and paths on the learned potential PET-MAD-S v1.6.0 (73 atoms): 258 s on 8 vCPUs (AMD EPYC).", "r²SCAN+rVV10 single points that steer the search in the DFT code, 3 runs (73 atoms): 19 to 22 s each on one H100.", "search for sites and paths on the learned potential PET-MAD-S v1.6.0, corrected to the DFT points so far, 2 runs (73 atoms): 330 to 426 s each on 8 vCPUs (AMD EPYC, Intel Xeon).", "r²SCAN+rVV10 points that settle a minimum, and its search for lower states, in the DFT code (73 atoms): 53 s on one H100.", "r²SCAN+rVV10 points that settle a saddle, and its search for lower states, in the DFT code, 3 runs (73 atoms): 72 to 144 s each on one H100.", "r²SCAN+rVV10 single point of a clean slab, with the search for lower states, in the DFT code (72 atoms): 972 s on 16 vCPUs (AMD EPYC).", "r²SCAN+rVV10 states of a free atom in the DFT code (1 atoms): 65 s on 8 vCPUs (AMD EPYC).", "r²SCAN+rVV10 single points for the adatom's vibrations in the DFT code, 3 runs (73 atoms): 31 to 56 s each on one H100.", "rev-vdW-DF2 relaxation of a clean slab, 2 runs (72 atoms): 62 to 429 s each on 16 vCPUs (AMD EPYC, Intel Xeon).", "rev-vdW-DF2 single point of a clean slab, with the search for lower states, in the DFT code (72 atoms): 368 s on 16 vCPUs (Intel Xeon).", "rev-vdW-DF2 states of a free atom in the DFT code (1 atoms): 17 s on 8 vCPUs (AMD EPYC).", "rev-vdW-DF2 points that settle a minimum, and its search for lower states, in the DFT code (73 atoms): 42 s on one H100.", "rev-vdW-DF2 points that settle a saddle, and its search for lower states, in the DFT code, 3 runs (73 atoms): 53 to 57 s each on one H100.", "RPBE relaxation of a clean slab, 2 runs (72 atoms): 64 to 455 s each on 16 vCPUs (AMD EPYC, Intel Xeon).", "RPBE single point of a clean slab, with the search for lower states, in the DFT code (72 atoms): 380 s on 16 vCPUs (Intel Xeon).", "RPBE states of a free atom in the DFT code (1 atoms): 10 s on 8 vCPUs (AMD EPYC).", "RPBE points that settle a minimum, and its search for lower states, in the DFT code (73 atoms): 47 s on one H100.", "RPBE points that settle a saddle, and its search for lower states, in the DFT code, 3 runs (73 atoms): 43 to 85 s each on one H100."]}